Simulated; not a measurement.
{"formula": "K2CuCdF6", "space_group": "P4/mmm", "property": "magnetic ground state among collinear orders", "method": {"name": "r²SCAN", "program": "dft", "known_error": "On insulators without a U in our tests, it told rightly whether a magnet has a net moment or is an antiferromagnet in 124 of 135, missed measured ordered moments by 0.4 μB on average, and gave an order to 9 of 22 that really have none. Its competing phases and elements may have used any of our builds. Put on one zero, their energies agreed within 0.13 meV per atom in nine of ten, but about one magnetic run in fifty ended in another state."}, "notes": ["The moments are spins alone, and a site's is that within a sphere whose radius is about 0.4 of its atom's shortest bond.", "A label such as F3 counts that element's sites, in the structure's order."], "caution": "Some of these results are doubtful; see the notes after them.", "structure": {"cell": {"a": 5.825, "c": 4.385}, "sites": [["K", "2e", 0, 0.5, 0.5], ["Cu", "1a", 0, 0, 0], ["Cd", "1c", 0.5, 0.5, 0], ["F", "1b", 0, 0, 0.5], ["F", "1d", 0.5, 0.5, 0.5], ["F", "4j", 0.2348, 0.2348, 0]], "relaxed_in": "r²SCAN", "starting_structure": "a calculated one, made by putting other elements into a structure from the Materials Project or the Crystallography Open Database and relaxing it with the learned potential PET-OMat"}, "values": {"magnetic_order": "antiferromagnetic", "kind_of_order_is_decided_in_this_method": true, "net_moment_μB_per_formula_unit": 0.0, "site_moments_μB": {"Cu": [0.79, -0.79], "F3": [0.04, -0.04]}, "list_of_orders": [{"order": "the ground state's order (spins opposed in all of the Cu–Cu pairs at 4.38 Å and all at 5.82 Å)", "energy_meV_per_magnetic_atom": -7.8}, {"order": "spins opposed in none of the Cu–Cu pairs at 4.38 Å and all at 5.82 Å", "energy_meV_per_magnetic_atom": -7.7}, {"order": "spins opposed in all of the Cu–Cu pairs at 4.38 Å and half at 5.82 Å", "energy_meV_per_magnetic_atom": -4.2}, {"order": "spins opposed in none of the Cu–Cu pairs at 4.38 Å and half at 5.82 Å", "energy_meV_per_magnetic_atom": -3.8}, {"order": "parallel spins", "energy_meV_per_magnetic_atom": 0}]}, "ground_state": {"method": "r²SCAN", "program": "dft", "energy_above_hull_meV_per_atom": 38}, "notes_on_the_results": {"notes": ["By their coarse meshes of k-points, the list's energies can be several meV off.", "Spins are opposed in all of the Cu–Cu pairs at 4.38 Å and in all at 5.82 Å. The spins form alternating (111) layers, 3.0 Å apart. The pairs that F bridges at over 140° are Cu–F–Cu at 4.38 Å (180°), all opposed.", "This is the lowest state found from seven collinear starts. The list's distances and energies, per Cu, are from rougher runs with fewer k-points, on the structure relaxed from parallel spins. With the full k-points, and relaxed only where that promised a gain, this state lies 8.0 meV per Cu below parallel spins. Relaxing this order promised next to no gain, so its structure is the one to which the parallel start relaxed. The list leaves out further states, from −0.4 up. In the list, the state at 0 is a metal.", "Without a U, the gap in r²SCAN of a compound with moments on an open d shell can be several times too narrow."]}}